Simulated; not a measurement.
{"formula": "Ti4Ir3Zn", "space_group": "Fmmm", "property": "Bader charges", "method": {"name": "r²SCAN, with Bader's analysis of the density", "program": "our DFT code", "known_error": "In our tests on over 100 crystals, our DFT code's and VASP's mean charges of an element differed by 0.01 e in the median, and by about 0.3 e at most, in perchlorates, where our DFT code's match a calculation with all the electrons."}, "notes": ["Sites are numbered by element in the order of the structure's list, and are given only where an element's atoms differ by 0.05 e or more.", "A Bader charge is not an oxidation state: in a salt it's usually smaller, and in an alloy it also counts how the atoms share the space.", "Our own script averages the atoms' charges, and gives any maximum of the density on a bond between two like atoms of a non-metal or metalloid to those atoms.", "Electrons between the atoms, as in an electride, count as an atom's unless the density has a maximum there.", "The values leave out spin–orbit coupling."], "values": {"mean_charges_e": {"Ti": 1.44, "Ir": -1.8, "Zn": -0.37}, "charges_of_unlike_sites_e": {"Ir1": -2.03, "Ir2": -1.69}, "mean_basin_volumes_Å3": {"Ti": 9.5, "Ir": 22.3, "Zn": 14.4}}, "structure": {"cell": {"a": 5.899, "b": 6.953, "c": 11.623}, "sites": [["Ti", "16j", 0.25, 0.25, 0.1262], ["Ir", "4a", 0, 0, 0], ["Ir", "8i", 0, 0, 0.2549], ["Zn", "4b", 0, 0, 0.5]], "relaxed_in": "r²SCAN", "starting_structure": "a calculated one from the Alexandria database"}, "ground_state": {"method": "r²SCAN", "program": "our DFT code", "energy_above_hull_meV_per_atom": 37, "magnetic_order": "none"}, "run_times": {"this_property": ["Our DFT code, r²SCAN single point with Bader charges (8 atoms, 720 k-points): 38 s on 4 vCPUs (AMD EPYC)."]}}